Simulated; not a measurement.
{"material": "TiGe₂ on AlGaN₂(000-1)", "family": "contacts to nitride semiconductors", "design": {"semiconductor": "AlGaN2", "face": "(000-1)", "contact": "TiGe2"}, "name": "TiGe₂ on AlGaN₂(000-1)", "semiconductor": "AlGaN2", "semiconductor_face": "(000-1)", "contact": "TiGe2", "contact_structure": "C54", "contact_space_group": "Fddd", "spin": "none, so any magnetic order is left out", "terminating_element": null, "segregated_element": null, "method": "Periodic cells of alternating semiconductor and contact, each with two interfaces and its own orientation of the contact, which takes the strain. The learned potential PET-MAD chose each cell's endings and arrangement. Our DFT code then relaxed all but the semiconductor's middle in r²SCAN (PAW, 480 eV). A barrier joins r²SCAN's Fermi level to the bulk's HSE06 band edges through the electrostatic potential in that middle, with spin–orbit coupling in the valence edge. It is the named face's, and the interface energy is the mean of that face's and the opposite one's. The interface energy is against the bulk semiconductor and the strained contact, whose strain energy is the learned potential's, at the chemical potentials given, which are in the middle of any range that is left free, and against the pure element for any added atoms. That with no reservoir has each cell at the potentials that favour it least, of those that the two crystals allow with the difference between the two mixed elements held as given. A relaxation has settled once its forces are under 0.12 eV/Å and the next step promises under 0.03 eV, or once they are under 0.35 eV/Å and two steps have gained under 0.03 eV.", "check_against_measurements": {"summary": "This method failed its comparison with measurements on such contacts. Against published electron barriers of 13 contacts on GaN and AlN, it was 1.16 eV off (root mean square), though studies of n-type and p-type layers differ by more than that among themselves. Within one study, the difference between two contacts was 1.00 eV off, which is worse than the 0.42 eV of predicting none. AlGaN₂, BN, most compounds and interface energies are unchecked. That comparison came before the search was made to favour stoichiometric faces, and a rerun of most of its cases was still worse than predicting none. The calculated gaps of GaN and AlN are 3.15 and 5.61 eV, against a measured 3.43 (Liu et al., MRS Proceedings) and 6.02 (Physical Review B 82, 075208, 2010). So these values are this method's, and aren't known to be a real contact's.", "properties": {}}, "notes": ["across this face the ordered alloy is a stack of pure planes, and each face is tried with only three of its four endings, so which parent compound's layer the contact meets, and a surplus of up to a plane, needn't be a preference", "on this polar face the barrier is rough, as the potential's slope in the semiconductor's middle is followed in a straight line to the face", "every interface is clean and at 0 K; the search lets the outer 3 to 4 Å of each crystal mix, which for a reactive metal can take up most or all of the contact, as that may be only 11 Å thick", "the search is short and can miss the lowest arrangement, and the barriers have no image lowering or band bending", "the k-mesh is shifted to leave out the zone's centre, so states at a band's very edge aren't sampled; a negative barrier means that the Fermi level lies in the band, and its size is rough", "VASP supplied the band edges' small steps from the k-mesh to the true extrema, and the spin–orbit shift", "the two mixed elements' chemical potentials differ as the energies of formation of AlN and GaN do, or as nearly as the contact allows", "in choosing the cells, any more or less N than a stoichiometric face has was priced at whichever end of the semiconductor's range of chemical potentials favours it least", "AlGaN₂ is an ordered crystal, which stands for the alloy with equal parts", "the search could add or remove outer atoms, so the element that meets the contact needn't be the one that usually ends this face"], "caution": "Some of these results are doubtful; see the notes after them.", "electron_barrier_eV": 1.44, "hole_barrier_eV": 2.75, "hse06_band_gap_eV": 4.18, "interface_energy_J_per_m2": 1.34, "interface_energy_with_no_reservoir_J_per_m2": 2.0, "values_are": "means over the cells", "cells_without_a_result": 0, "barrier_standard_error_eV": 0.19, "barrier_standard_error_is": "from the 0.27 eV by which such a contact's cells usually scatter", "chemical_potentials_against_the_elements_eV": {"Al": -2.6, "Ga": -0.65, "N": -0.65, "Ti": -0.6, "Ge": -0.3}, "cells": [{"contact_face": "(001)", "contact_strains_percent": [-3.5, -4.6], "area_angstrom2": 60.0, "formula": "Al28Ga28Ge34N60Ti19", "electron_barrier_eV": 1.53, "hole_barrier_eV": 2.65, "interface_energy_J_per_m2": 1.68, "rough_electron_barrier_at_the_opposite_face_eV": 1.5, "k_mesh": [4, 4, 1], "largest_force_eV_per_angstrom": 0.088, "relaxation_settled": true, "thickest_mixed_layer_angstrom": 1.1, "contact_atoms": 53, "contact_atoms_over_3.6_angstrom_from_the_semiconductors": 33, "structure_from_the_learned_potential": {"lattice_angstrom": [[6.291, 5.448, 0.0], [-7.864, 2.724, 0.0], [-2.074, -1.533, 35.185]], "species": ["Ge", "Ge", "Ge", "Ge", "Ti", "Ge", "Ti", "Ti", "Ge", "Ti", "Ti", "Ge", "Ge", "Ti", "Ge", "Ge", "Ge", "Ge", "N", "N", "N", "Ti", "Ga", "Ga", "Ga", "N", "N", "N", "Ga", "N", "N", "N", "N", "Ga", "Ga", "Ga", "Al", "Al", "Al", "Al", "Al", "Al", "Al", "N", "N", "N", "N", "N", "N", "N", "Ga", "Ga", "Ga", "Ga", "Ga", "Ga", "Ga", "N", "N", "N", "N", "N", "N", "N", "Al", "Al", "Al", "Al", "Al", "Al", "Al", "N", "N", "N", "N", "N", "N", "N", "Ga", "Ga", "Ga", "Ga", "Ga", "Ga", "Ga", "N", "N", "N", "N", "N", "N", "N", "Al", "Al", "Al", "Al", "Al", "Al", "Al", "N", "N", "N", "N", "N", "N", "N", "Ga", "Ga", "Ga", "Ga", "Ga", "Ga", "Ga", "N", "N", "N", "N", "N", "N", "N", "Al", "Al", "Al", "Al", "Al", "Al", "Al", "N", "N", "N", "N", "N", "N", "N", "Ge", "Ge", "Ge", "Ge", "Ti", "Ti", "Ti", "N", "Ti", "Ge", "Ge", "Ge", "Ge", "Ge", "Ti", "Ge", "Ti", "Ti", "Ti", "Ti", "Ge", "Ge", "Ge", "Ge", "Ge", "Ge", "Ge", "Ge", "Ge", "Ge", "Ge", "Ge", "Ti", "Ti", "Ti"], "cartesian_positions_angstrom": [[-3.423, 2.764, -13.632], [1.389, 3.6, -13.639], [0.698, 6.292, -13.49], [-0.882, 1.827, -13.64], [-6.082, 3.598, -13.538], [-1.856, 7.136, -13.608], [-1.303, 4.484, -13.627], [3.394, 5.469, -13.402], [-3.983, 5.388, -13.411], [-4.302, 1.774, -11.444], [0.321, 2.75, -11.423], [-3.073, 3.759, -10.404], [-7.764, 2.88, -11.467], [-3.002, 6.311, -11.065], [2.239, 4.575, -11.002], [-0.834, 4.984, -11.124], [-5.643, 3.883, -10.627], [-1.916, 1.249, -10.475], [1.551, 6.101, -9.842], [3.539, 3.844, -9.82], [-0.259, 3.565, -9.89], [-0.15, 6.941, -9.693], [-1.577, 0.931, -8.016], [3.163, 3.64, -7.954], [-0.048, 3.638, -7.977], [-1.559, 8.19, -7.371], [-4.712, 2.698, -7.293], [-0.017, 5.468, -7.332], [-3.125, 3.613, -7.943], [-1.566, 2.715, -7.25], [1.561, 2.759, -7.337], [3.212, 5.424, -7.23], [-3.212, 5.403, -7.204], [-6.241, 3.685, -7.971], [-1.722, 6.302, -7.878], [1.679, 6.294, -7.839], [-4.717, 2.72, -5.373], [-3.163, 5.433, -5.329], [-1.568, 2.718, -5.368], [-0.006, 5.454, -5.386], [0.01, 0.008, -5.402], [1.569, 2.738, -5.4], [3.168, 5.441, -5.344], [-6.29, 3.64, -4.844], [3.134, 3.627, -4.804], [-3.147, 3.616, -4.803], [-1.577, 6.363, -4.836], [-1.554, 0.902, -4.812], [0.002, 3.64, -4.83], [1.573, 6.35, -4.83], [-6.291, 3.632, -2.846], [3.145, 3.632, -2.846], [-3.145, 3.632, -2.846], [-1.573, 6.356, -2.846], [-1.573, 0.908, -2.846], [0.0, 3.632, -2.846], [1.573, 6.356, -2.846], [-4.718, 2.724, -2.178], [-3.145, 5.448, -2.178], [-1.573, 2.724, -2.178], [0.0, 5.448, -2.178], [0.0, 0.0, -2.178], [1.573, 2.724, -2.178], [3.145, 5.448, -2.178], [-4.718, 2.724, -0.286], [-3.145, 5.448, -0.286], [-1.573, 2.724, -0.286], [0.0, 5.448, -0.286], [0.0, 0.0, -0.286], [1.573, 2.724, -0.286], [3.145, 5.448, -0.286], [-6.291, 3.632, 0.286], [3.145, 3.632, 0.286], [-3.145, 3.632, 0.286], [-1.573, 6.356, 0.286], [-1.573, 0.908, 0.286], [0.0, 3.632, 0.286], [1.573, 6.356, 0.286], [-6.291, 3.632, 2.252], [3.145, 3.632, 2.252], [-3.145, 3.632, 2.252], [-1.573, 6.356, 2.252], [-1.573, 0.908, 2.252], [0.0, 3.632, 2.252], [1.573, 6.356, 2.252], [-4.718, 2.724, 2.919], [-3.145, 5.448, 2.919], [-1.573, 2.724, 2.919], [0.0, 5.448, 2.919], [0.0, 0.0, 2.919], [1.573, 2.724, 2.919], [3.145, 5.448, 2.919], [-4.716, 2.724, 4.808], [-3.143, 5.446, 4.802], [-1.569, 2.726, 4.799], [-0.002, 5.449, 4.804], [0.001, 0.002, 4.804], [1.573, 2.725, 4.804], [3.146, 5.448, 4.812], [-6.292, 3.634, 5.39], [3.148, 3.624, 5.392], [-3.136, 3.631, 5.395], [-1.577, 6.357, 5.395], [-1.569, 0.916, 5.393], [-0.002, 3.632, 5.397], [1.567, 6.354, 5.391], [-1.563, 0.927, 7.34], [-3.123, 3.632, 7.343], [-0.007, 3.636, 7.347], [-6.294, 3.641, 7.337], [-1.585, 6.356, 7.344], [3.151, 3.61, 7.342], [1.557, 6.355, 7.342], [3.154, 5.443, 7.959], [-4.709, 2.742, 7.989], [-0.0, 0.001, 8.026], [1.558, 2.73, 8.035], [-0.026, 5.444, 8.037], [-3.137, 5.434, 8.057], [-1.561, 2.732, 8.087], [3.142, 5.431, 9.802], [-4.691, 2.747, 9.848], [-7.856, 2.725, 9.895], [1.556, 2.732, 9.914], [-0.04, 5.452, 9.916], [-3.124, 5.418, 9.945], [-1.544, 2.759, 9.984], [1.571, 6.356, 10.305], [3.149, 3.616, 10.411], [-6.278, 3.64, 10.452], [-1.588, 0.906, 10.464], [-1.597, 6.391, 10.588], [-3.143, 3.607, 10.617], [0.035, 3.658, 10.657], [1.587, 6.37, 12.256], [-1.961, 0.768, 12.372], [3.325, 3.741, 12.367], [-6.063, 3.286, 12.41], [-1.743, 6.718, 12.63], [-3.361, 3.15, 12.641], [0.45, 4.039, 12.68], [-1.121, 5.003, 13.305], [-4.995, 4.79, 14.617], [-7.093, 2.832, 14.834], [2.302, 4.838, 14.844], [0.283, 2.747, 14.909], [-4.478, 2.082, 14.905], [-2.294, 3.959, 14.811], [-1.845, 1.17, 14.957], [-3.051, 6.643, 15.021], [-0.247, 5.685, 15.054], [0.547, 1.581, 17.188], [-2.577, 5.232, 17.155], [2.067, 6.15, 17.17], [-4.697, 3.486, 17.039], [0.048, 4.245, 17.153], [4.718, 5.245, 17.171], [-2.125, 2.532, 17.142], [2.605, 3.418, 17.077], [-0.541, 7.077, 17.203], [-3.687, 4.317, 19.322], [1.027, 5.21, 19.417], [-0.531, 0.697, 19.408], [1.62, 2.511, 19.499], [-1.548, 6.127, 19.446], [-3.132, 1.605, 19.341], [-1.052, 3.43, 19.368], [3.668, 4.316, 19.374], [-5.756, 2.564, 19.352]]}, "structure_relaxed_in_r2scan": {"lattice_angstrom": [[6.291, 5.448, 0.0], [-7.864, 2.724, 0.0], [-2.13, -1.467, 35.21]], "species": ["Ge", "Ge", "Ge", "Ge", "Ti", "Ge", "Ti", "Ti", "Ge", "Ti", "Ti", "Ge", "Ge", "Ti", "Ge", "Ge", "Ge", "Ge", "N", "N", "N", "Ti", "Ga", "Ga", "Ga", "N", "N", "N", "Ga", "N", "N", "N", "N", "Ga", "Ga", "Ga", "Al", "Al", "Al", "Al", "Al", "Al", "Al", "N", "N", "N", "N", "N", "N", "N", "Ga", "Ga", "Ga", "Ga", "Ga", "Ga", "Ga", "N", "N", "N", "N", "N", "N", "N", "Al", "Al", "Al", "Al", "Al", "Al", "Al", "N", "N", "N", "N", "N", "N", "N", "Ga", "Ga", "Ga", "Ga", "Ga", "Ga", "Ga", "N", "N", "N", "N", "N", "N", "N", "Al", "Al", "Al", "Al", "Al", "Al", "Al", "N", "N", "N", "N", "N", "N", "N", "Ga", "Ga", "Ga", "Ga", "Ga", "Ga", "Ga", "N", "N", "N", "N", "N", "N", "N", "Al", "Al", "Al", "Al", "Al", "Al", "Al", "N", "N", "N", "N", "N", "N", "N", "Ge", "Ge", "Ge", "Ge", "Ti", "Ti", "Ti", "N", "Ti", "Ge", "Ge", "Ge", "Ge", "Ge", "Ti", "Ge", "Ti", "Ti", "Ti", "Ti", "Ge", "Ge", "Ge", "Ge", "Ge", "Ge", "Ge", "Ge", "Ge", "Ge", "Ge", "Ge", "Ti", "Ti", "Ti"], "cartesian_positions_angstrom": [[-3.39, 2.725, -13.642], [1.412, 3.512, -13.664], [0.754, 6.247, -13.517], [-0.826, 1.782, -13.678], [-6.071, 3.521, -13.527], [-1.811, 7.088, -13.652], [-1.256, 4.434, -13.639], [3.419, 5.411, -13.4], [-3.928, 5.351, -13.407], [-4.211, 1.723, -11.455], [0.283, 2.749, -11.466], [-3.043, 3.756, -10.427], [-7.823, 2.878, -11.535], [-3.021, 6.315, -11.01], [2.219, 4.522, -10.958], [-0.824, 5.018, -11.139], [-5.616, 3.899, -10.765], [-1.873, 1.268, -10.435], [1.474, 6.111, -9.885], [3.53, 3.869, -9.761], [-0.301, 3.558, -9.903], [-0.185, 7.055, -9.721], [-1.574, 0.94, -8.011], [3.158, 3.646, -7.919], [-0.058, 3.651, -7.996], [-1.546, 8.176, -7.37], [-4.706, 2.699, -7.288], [-0.025, 5.472, -7.32], [-3.12, 3.607, -7.964], [-1.562, 2.724, -7.229], [1.548, 2.763, -7.33], [3.194, 5.444, -7.225], [-3.217, 5.395, -7.193], [-6.238, 3.692, -7.984], [-1.759, 6.281, -7.975], [1.646, 6.297, -7.875], [-4.716, 2.723, -5.382], [-3.157, 5.434, -5.335], [-1.568, 2.721, -5.366], [-0.012, 5.457, -5.402], [0.012, -0.001, -5.424], [1.562, 2.736, -5.403], [3.16, 5.45, -5.351], [-6.29, 3.639, -4.832], [3.133, 3.63, -4.797], [-3.147, 3.618, -4.788], [-1.577, 6.363, -4.816], [-1.552, 0.901, -4.806], [0.001, 3.645, -4.812], [1.569, 6.355, -4.813], [-6.291, 3.632, -2.846], [3.145, 3.632, -2.846], [-3.145, 3.632, -2.846], [-1.573, 6.356, -2.846], [-1.573, 0.908, -2.846], [0.0, 3.632, -2.846], [1.573, 6.356, -2.846], [-4.718, 2.724, -2.178], [-3.145, 5.448, -2.178], [-1.573, 2.724, -2.178], [0.0, 5.448, -2.178], [0.0, 0.0, -2.178], [1.573, 2.724, -2.178], [3.145, 5.448, -2.178], [-4.718, 2.724, -0.286], [-3.145, 5.448, -0.286], [-1.573, 2.724, -0.286], [0.0, 5.448, -0.286], [0.0, 0.0, -0.286], [1.573, 2.724, -0.286], [3.145, 5.448, -0.286], [-6.291, 3.632, 0.286], [3.145, 3.632, 0.286], [-3.145, 3.632, 0.286], [-1.573, 6.356, 0.286], [-1.573, 0.908, 0.286], [0.0, 3.632, 0.286], [1.573, 6.356, 0.286], [-6.291, 3.632, 2.252], [3.145, 3.632, 2.252], [-3.145, 3.632, 2.252], [-1.573, 6.356, 2.252], [-1.573, 0.908, 2.252], [0.0, 3.632, 2.252], [1.573, 6.356, 2.252], [-4.718, 2.724, 2.919], [-3.145, 5.448, 2.919], [-1.573, 2.724, 2.919], [0.0, 5.448, 2.919], [0.0, 0.0, 2.919], [1.573, 2.724, 2.919], [3.145, 5.448, 2.919], [-4.715, 2.724, 4.816], [-3.143, 5.446, 4.808], [-1.568, 2.725, 4.805], [-0.002, 5.449, 4.812], [0.002, 0.002, 4.811], [1.574, 2.724, 4.811], [3.146, 5.447, 4.82], [-6.291, 3.634, 5.386], [3.15, 3.623, 5.388], [-3.134, 3.631, 5.388], [-1.575, 6.358, 5.389], [-1.567, 0.916, 5.388], [-0.0, 3.632, 5.39], [1.568, 6.354, 5.386], [-1.557, 0.926, 7.347], [-3.116, 3.631, 7.348], [-0.005, 3.634, 7.35], [-6.291, 3.64, 7.346], [-1.583, 6.354, 7.35], [3.156, 3.606, 7.35], [1.558, 6.355, 7.35], [3.158, 5.441, 7.941], [-4.703, 2.741, 7.971], [0.003, -0.002, 8.015], [1.562, 2.731, 8.019], [-0.022, 5.441, 8.02], [-3.133, 5.432, 8.045], [-1.557, 2.728, 8.075], [3.145, 5.431, 9.798], [-4.672, 2.752, 9.85], [-7.85, 2.715, 9.905], [1.562, 2.732, 9.918], [-0.032, 5.454, 9.921], [-3.117, 5.407, 9.961], [-1.55, 2.755, 10.0], [1.575, 6.361, 10.27], [3.156, 3.621, 10.388], [-6.271, 3.638, 10.422], [-1.586, 0.895, 10.449], [-1.587, 6.381, 10.566], [-3.139, 3.602, 10.599], [0.041, 3.657, 10.635], [1.589, 6.364, 12.234], [-1.932, 0.754, 12.367], [3.28, 3.715, 12.35], [-6.054, 3.255, 12.376], [-1.708, 6.717, 12.631], [-3.331, 3.114, 12.698], [0.424, 4.07, 12.664], [-1.17, 4.975, 13.337], [-4.989, 4.785, 14.521], [-7.083, 2.848, 14.811], [2.277, 4.838, 14.853], [0.276, 2.773, 14.896], [-4.458, 2.059, 14.874], [-2.345, 3.943, 14.852], [-1.854, 1.193, 14.941], [-3.072, 6.669, 14.968], [-0.276, 5.68, 15.002], [0.526, 1.579, 17.165], [-2.595, 5.25, 17.135], [2.069, 6.152, 17.158], [-4.711, 3.474, 16.998], [0.052, 4.268, 17.149], [4.712, 5.235, 17.136], [-2.109, 2.544, 17.149], [2.588, 3.408, 17.033], [-0.559, 7.073, 17.168], [-3.708, 4.332, 19.311], [1.01, 5.239, 19.431], [-0.53, 0.709, 19.415], [1.619, 2.503, 19.514], [-1.572, 6.127, 19.447], [-3.155, 1.617, 19.334], [-1.058, 3.441, 19.378], [3.652, 4.33, 19.346], [-5.769, 2.567, 19.329]]}}, {"contact_face": "(010)", "contact_strains_percent": [-4.6, -4.8], "area_angstrom2": 60.0, "formula": "Al27Ga28Ge36N60Ti23", "electron_barrier_eV": 1.34, "hole_barrier_eV": 2.84, "interface_energy_J_per_m2": 0.99, "rough_electron_barrier_at_the_opposite_face_eV": 1.83, "k_mesh": [4, 4, 1], "largest_force_eV_per_angstrom": 0.152, "relaxation_settled": true, "thickest_mixed_layer_angstrom": 1.3, "contact_atoms": 59, "contact_atoms_over_3.6_angstrom_from_the_semiconductors": 36, "structure_from_the_learned_potential": {"lattice_angstrom": [[6.291, 5.448, 0.0], [-7.864, 2.724, 0.0], [-1.69, 3.046, 36.796]], "species": ["Ge", "Ge", "Ti", "Ti", "Ti", "Ge", "Ge", "Ge", "Ge", "Ge", "Ge", "Ge", "Ti", "Ti", "N", "N", "N", "N", "Ti", "Ti", "Ga", "N", "Ga", "Ga", "N", "N", "N", "N", "N", "N", "Ga", "Ga", "Ga", "Ga", "Al", "Al", "Al", "Al", "Al", "Al", "Al", "N", "N", "N", "N", "N", "N", "N", "Ga", "Ga", "Ga", "Ga", "Ga", "Ga", "Ga", "N", "N", "N", "N", "N", "N", "N", "Al", "Al", "Al", "Al", "Al", "Al", "Al", "N", "N", "N", "N", "N", "N", "N", "Ga", "Ga", "Ga", "Ga", "Ga", "Ga", "Ga", "N", "N", "N", "N", "N", "N", "N", "Al", "Al", "Al", "Al", "Al", "Al", "Al", "N", "N", "N", "N", "N", "N", "N", "Ga", "Ga", "Ga", "Ga", "Ga", "Ga", "Ga", "N", "N", "N", "N", "N", "N", "N", "Al", "Al", "Al", "Al", "Al", "Al", "Ti", "N", "N", "N", "N", "N", "N", "N", "Ti", "Ti", "Ti", "Ge", "Ge", "Ge", "Ge", "Ge", "Ge", "Ti", "Ti", "Ti", "Ge", "Ge", "Ge", "Ge", "Ge", "Ge", "Ti", "Ti", "Ti", "Ge", "Ge", "Ge", "Ge", "Ge", "Ge", "Ti", "Ti", "Ti", "Ge", "Ge", "Ge", "Ge", "Ge", "Ge", "Ti", "Ti", "Ti", "Ge", "Ge", "Ge"], "cartesian_positions_angstrom": [[3.153, 1.946, -14.171], [-1.514, 0.946, -14.062], [3.775, 4.235, -13.356], [-0.74, 3.257, -13.305], [-5.573, 2.247, -13.706], [1.101, 5.015, -13.188], [-1.541, 6.694, -13.036], [2.434, 0.847, -11.529], [-3.243, 2.623, -12.642], [3.818, 2.855, -11.233], [3.17, 5.808, -11.178], [-2.0, 5.205, -10.034], [0.092, 6.412, -10.937], [-0.213, 0.634, -11.336], [-0.149, 2.618, -11.46], [-6.552, 2.674, -10.132], [1.592, 5.553, -9.999], [-1.652, 0.889, -9.956], [1.384, 3.528, -10.566], [-1.863, 2.773, -10.563], [-6.306, 3.432, -8.353], [1.513, 2.647, -8.87], [1.586, 6.214, -8.063], [-1.589, 0.792, -7.994], [-1.517, 2.631, -7.289], [-4.701, 2.685, -7.506], [0.012, 5.384, -7.273], [0.039, -0.025, -7.359], [-3.253, 5.396, -7.202], [3.131, 5.365, -7.3], [-1.623, 6.28, -7.881], [0.225, 3.457, -7.528], [2.866, 3.434, -7.53], [-3.042, 3.651, -8.03], [-4.725, 2.725, -5.492], [-3.145, 5.427, -5.325], [-1.593, 2.692, -5.37], [0.01, 5.462, -5.369], [0.02, 0.008, -5.428], [1.573, 2.748, -5.31], [3.147, 5.458, -5.382], [-6.278, 3.632, -4.854], [3.159, 3.648, -4.779], [-3.162, 3.602, -4.834], [-1.568, 6.363, -4.832], [-1.559, 0.888, -4.83], [-0.032, 3.636, -4.799], [1.577, 6.376, -4.843], [-6.291, 3.632, -2.846], [3.145, 3.632, -2.846], [-3.145, 3.632, -2.846], [-1.573, 6.356, -2.846], [-1.573, 0.908, -2.846], [0.0, 3.632, -2.846], [1.573, 6.356, -2.846], [-4.718, 2.724, -2.178], [-3.145, 5.448, -2.178], [-1.573, 2.724, -2.178], [0.0, 5.448, -2.178], [0.0, 0.0, -2.178], [1.573, 2.724, -2.178], [3.145, 5.448, -2.178], [-4.718, 2.724, -0.286], [-3.145, 5.448, -0.286], [-1.573, 2.724, -0.286], [0.0, 5.448, -0.286], [0.0, 0.0, -0.286], [1.573, 2.724, -0.286], [3.145, 5.448, -0.286], [-6.291, 3.632, 0.286], [3.145, 3.632, 0.286], [-3.145, 3.632, 0.286], [-1.573, 6.356, 0.286], [-1.573, 0.908, 0.286], [0.0, 3.632, 0.286], [1.573, 6.356, 0.286], [-6.291, 3.632, 2.252], [3.145, 3.632, 2.252], [-3.145, 3.632, 2.252], [-1.573, 6.356, 2.252], [-1.573, 0.908, 2.252], [0.0, 3.632, 2.252], [1.573, 6.356, 2.252], [-4.718, 2.724, 2.919], [-3.145, 5.448, 2.919], [-1.573, 2.724, 2.919], [0.0, 5.448, 2.919], [0.0, 0.0, 2.919], [1.573, 2.724, 2.919], [3.145, 5.448, 2.919], [-4.717, 2.719, 4.799], [-3.146, 5.451, 4.797], [-1.58, 2.725, 4.801], [0.008, 5.449, 4.801], [-0.004, -0.003, 4.804], [1.582, 2.726, 4.804], [3.145, 5.453, 4.802], [-6.287, 3.626, 5.376], [3.158, 3.646, 5.412], [-3.157, 3.639, 5.399], [-1.57, 6.345, 5.384], [-1.583, 0.908, 5.4], [-0.002, 3.628, 5.368], [1.58, 6.357, 5.429], [-0.004, 3.623, 7.296], [-6.283, 3.614, 7.308], [-1.567, 6.325, 7.32], [-3.179, 3.652, 7.343], [-1.596, 0.915, 7.345], [3.183, 3.664, 7.362], [1.576, 6.365, 7.39], [1.594, 2.725, 7.925], [-1.584, 8.156, 7.943], [-1.597, 2.743, 7.982], [0.006, 5.416, 8.014], [-3.13, 5.456, 8.077], [-4.73, 2.735, 8.083], [3.146, 5.469, 8.17], [1.617, 2.729, 9.747], [-1.576, 8.096, 9.779], [-1.626, 2.774, 9.831], [-0.004, 5.33, 9.877], [-3.072, 5.462, 9.977], [-4.779, 2.771, 9.982], [3.13, 5.528, 10.23], [0.027, 3.49, 10.436], [-6.416, 3.679, 10.446], [-1.4, 1.015, 10.512], [-1.474, 6.364, 10.524], [3.141, 3.558, 10.519], [-3.165, 3.642, 10.554], [1.379, 6.42, 10.644], [0.073, 1.831, 11.746], [-0.156, 6.791, 12.164], [3.008, 3.279, 12.515], [-3.182, 3.844, 12.65], [3.738, 5.685, 12.981], [-0.733, 4.322, 13.116], [-5.603, 3.623, 13.278], [-0.204, 0.343, 13.818], [1.524, 5.001, 13.859], [-2.508, 6.219, 14.399], [-4.065, 1.87, 14.545], [0.668, 2.68, 14.643], [-0.16, 6.765, 15.257], [3.099, 3.048, 15.299], [-1.751, 2.247, 15.363], [3.796, 5.359, 16.007], [-0.976, 4.52, 15.857], [-5.608, 3.56, 16.015], [1.428, 4.938, 16.73], [-3.277, 4.046, 16.892], [-0.141, 0.414, 16.73], [-4.058, 1.737, 17.497], [-2.48, 6.328, 17.553], [0.642, 2.69, 17.48], [-1.694, 2.219, 18.21], [-0.116, 6.744, 18.242], [2.997, 3.151, 18.252], [-0.923, 4.496, 19.035], [-5.635, 3.58, 18.974], [3.805, 5.407, 19.037], [-3.293, 4.042, 19.756], [-0.121, 0.398, 19.746], [1.443, 4.937, 19.78], [-4.048, 1.738, 20.499], [-2.508, 6.318, 20.499], [0.663, 2.653, 20.412], [-0.13, 6.743, 21.164], [3.004, 3.154, 21.323], [-1.711, 2.258, 21.104], [-5.6, 3.586, 21.828], [3.951, 5.398, 22.036], [-0.919, 4.504, 21.996]]}, "structure_relaxed_in_r2scan": {"lattice_angstrom": [[6.291, 5.448, 0.0], [-7.864, 2.724, 0.0], [-1.572, 2.564, 36.608]], "species": ["Ge", "Ge", "Ti", "Ti", "Ti", "Ge", "Ge", "Ge", "Ge", "Ge", "Ge", "Ge", "Ti", "Ti", "N", "N", "N", "N", "Ti", "Ti", "Ga", "N", "Ga", "Ga", "N", "N", "N", "N", "N", "N", "Ga", "Ga", "Ga", "Ga", "Al", "Al", "Al", "Al", "Al", "Al", "Al", "N", "N", "N", "N", "N", "N", "N", "Ga", "Ga", "Ga", "Ga", "Ga", "Ga", "Ga", "N", "N", "N", "N", "N", "N", "N", "Al", "Al", "Al", "Al", "Al", "Al", "Al", "N", "N", "N", "N", "N", "N", "N", "Ga", "Ga", "Ga", "Ga", "Ga", "Ga", "Ga", "N", "N", "N", "N", "N", "N", "N", "Al", "Al", "Al", "Al", "Al", "Al", "Al", "N", "N", "N", "N", "N", "N", "N", "Ga", "Ga", "Ga", "Ga", "Ga", "Ga", "Ga", "N", "N", "N", "N", "N", "N", "N", "Al", "Al", "Al", "Al", "Al", "Al", "Ti", "N", "N", "N", "N", "N", "N", "N", "Ti", "Ti", "Ti", "Ge", "Ge", "Ge", "Ge", "Ge", "Ge", "Ti", "Ti", "Ti", "Ge", "Ge", "Ge", "Ge", "Ge", "Ge", "Ti", "Ti", "Ti", "Ge", "Ge", "Ge", "Ge", "Ge", "Ge", "Ti", "Ti", "Ti", "Ge", "Ge", "Ge", "Ge", "Ge", "Ge", "Ti", "Ti", "Ti", "Ge", "Ge", "Ge"], "cartesian_positions_angstrom": [[2.914, 2.449, -14.091], [-1.78, 1.394, -13.875], [3.57, 4.654, -13.043], [-1.017, 3.714, -13.03], [-5.749, 2.742, -13.518], [0.818, 5.476, -13.019], [-1.675, 7.177, -12.729], [2.462, 1.896, -11.679], [-3.499, 2.996, -12.177], [3.778, 3.439, -10.405], [3.167, 6.105, -10.96], [-1.688, 5.651, -10.343], [0.436, 7.177, -10.803], [0.018, 1.064, -11.088], [-0.293, 2.99, -11.394], [-6.518, 3.223, -9.857], [1.577, 5.935, -9.828], [-1.624, 1.11, -9.855], [1.143, 4.156, -10.765], [-1.697, 3.046, -10.102], [-6.314, 3.598, -7.971], [1.573, 2.7, -7.318], [1.585, 6.321, -7.908], [-1.574, 0.887, -7.905], [-1.571, 2.742, -7.329], [-4.722, 2.71, -7.308], [0.02, 5.443, -7.229], [-0.012, -0.017, -7.265], [-3.15, 5.473, -7.212], [3.156, 5.421, -7.268], [-1.551, 6.333, -7.911], [0.028, 3.675, -8.057], [3.153, 3.609, -7.955], [-3.186, 3.705, -7.988], [-4.715, 2.722, -5.397], [-3.15, 5.453, -5.349], [-1.572, 2.743, -5.412], [0.001, 5.442, -5.362], [-0.004, -0.003, -5.375], [1.567, 2.714, -5.401], [3.148, 5.442, -5.375], [-6.289, 3.624, -4.813], [3.132, 3.632, -4.799], [-3.146, 3.63, -4.808], [-1.572, 6.358, -4.79], [-1.574, 0.921, -4.816], [0.002, 3.624, -4.808], [1.577, 6.357, -4.804], [-6.291, 3.632, -2.846], [3.145, 3.632, -2.846], [-3.145, 3.632, -2.846], [-1.573, 6.356, -2.846], [-1.573, 0.908, -2.846], [0.0, 3.632, -2.846], [1.573, 6.356, -2.846], [-4.718, 2.724, -2.178], [-3.145, 5.448, -2.178], [-1.573, 2.724, -2.178], [0.0, 5.448, -2.178], [0.0, 0.0, -2.178], [1.573, 2.724, -2.178], [3.145, 5.448, -2.178], [-4.718, 2.724, -0.286], [-3.145, 5.448, -0.286], [-1.573, 2.724, -0.286], [0.0, 5.448, -0.286], [0.0, 0.0, -0.286], [1.573, 2.724, -0.286], [3.145, 5.448, -0.286], [-6.291, 3.632, 0.286], [3.145, 3.632, 0.286], [-3.145, 3.632, 0.286], [-1.573, 6.356, 0.286], [-1.573, 0.908, 0.286], [0.0, 3.632, 0.286], [1.573, 6.356, 0.286], [-6.291, 3.632, 2.252], [3.145, 3.632, 2.252], [-3.145, 3.632, 2.252], [-1.573, 6.356, 2.252], [-1.573, 0.908, 2.252], [0.0, 3.632, 2.252], [1.573, 6.356, 2.252], [-4.718, 2.724, 2.919], [-3.145, 5.448, 2.919], [-1.573, 2.724, 2.919], [0.0, 5.448, 2.919], [0.0, 0.0, 2.919], [1.573, 2.724, 2.919], [3.145, 5.448, 2.919], [-4.718, 2.718, 4.809], [-3.146, 5.45, 4.805], [-1.581, 2.725, 4.81], [0.007, 5.448, 4.81], [-0.005, -0.002, 4.813], [1.582, 2.725, 4.815], [3.145, 5.452, 4.81], [-6.287, 3.625, 5.373], [3.159, 3.645, 5.398], [-3.156, 3.639, 5.393], [-1.571, 6.347, 5.379], [-1.582, 0.91, 5.394], [-0.002, 3.629, 5.365], [1.579, 6.355, 5.414], [-0.005, 3.622, 7.309], [-6.282, 3.614, 7.324], [-1.569, 6.33, 7.33], [-3.177, 3.651, 7.354], [-1.603, 0.908, 7.36], [3.183, 3.672, 7.367], [1.59, 6.355, 7.395], [1.596, 2.728, 7.906], [-1.585, 8.156, 7.94], [-1.596, 2.74, 7.977], [0.006, 5.423, 7.995], [-3.132, 5.456, 8.064], [-4.725, 2.727, 8.061], [3.147, 5.461, 8.138], [1.609, 2.727, 9.749], [-1.566, 8.109, 9.799], [-1.614, 2.775, 9.85], [0.003, 5.336, 9.874], [-3.085, 5.467, 9.988], [-4.78, 2.765, 9.981], [3.136, 5.544, 10.287], [0.032, 3.513, 10.396], [-6.388, 3.68, 10.385], [-1.408, 1.01, 10.5], [-1.479, 6.362, 10.514], [3.132, 3.582, 10.491], [-3.167, 3.641, 10.54], [1.404, 6.403, 10.607], [0.11, 1.845, 11.778], [-0.251, 6.741, 12.212], [2.914, 3.294, 12.472], [-3.277, 3.956, 12.591], [3.582, 5.716, 12.981], [-0.83, 4.252, 13.114], [-5.691, 3.574, 13.244], [-0.339, 0.352, 13.808], [1.429, 4.97, 13.923], [-2.604, 6.216, 14.412], [-4.163, 1.866, 14.563], [0.583, 2.655, 14.655], [-0.26, 6.761, 15.236], [3.005, 3.055, 15.301], [-1.843, 2.235, 15.392], [3.697, 5.359, 16.066], [-1.069, 4.508, 15.86], [-5.708, 3.563, 15.971], [1.323, 4.932, 16.734], [-3.368, 4.022, 16.862], [-0.23, 0.398, 16.706], [-4.179, 1.748, 17.504], [-2.577, 6.302, 17.519], [0.543, 2.676, 17.489], [-1.801, 2.213, 18.24], [-0.237, 6.744, 18.256], [2.918, 3.117, 18.261], [-1.026, 4.485, 19.07], [-5.728, 3.555, 19.036], [3.707, 5.394, 19.066], [-3.383, 4.03, 19.762], [-0.229, 0.388, 19.759], [1.349, 4.92, 19.701], [-4.138, 1.732, 20.487], [-2.616, 6.316, 20.509], [0.561, 2.642, 20.408], [-0.243, 6.729, 21.115], [2.905, 3.149, 21.307], [-1.796, 2.239, 21.145], [-5.692, 3.564, 21.839], [3.794, 5.414, 22.135], [-1.05, 4.495, 21.967]]}}], "notes_on_the_results": {"notes": ["in cell 2 one or more of the contact's atoms have at least four N neighbours, as in their nitride, which the mixed layer's thickness can miss; the barrier is that of this reacted interface", "in cell 2 the two interfaces together hold much more N than the semiconductor's formula gives, as the search could add and remove atoms; a real contact with less N to draw on could have another barrier", "the search could add or remove atoms at the chemical potentials given, as if from a reservoir, and the interface energy includes what that gained; had the two crystals been their only source, with pure elements left over or the alloy's proportions shifted, the same cells would give 2.00 J/m², or less if those elements reacted in turn"]}, "run_times": ["structure search with the learned potential PET-MAD, 2 runs (169 to 174 atoms): 871 to 965 s each on 16 vCPUs (AMD EPYC).", "r²SCAN relaxation in our DFT code, 2 runs (169 to 174 atoms): 247 to 698 s each on 16 vCPUs (AMD EPYC).", "r²SCAN single point in our DFT code (169 atoms): 685 s on 16 vCPUs (AMD EPYC).", "r²SCAN single point in our DFT code (174 atoms): 183 s on 16 vCPUs (AMD EPYC)."]}